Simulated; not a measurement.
{"formula": "Ba4ZnAl3", "space_group": "Pmm2", "property": "Bader charges", "method": {"name": "r²SCAN, with Bader's analysis of the density", "program": "our DFT code", "known_error": "In our tests on over 100 crystals, our DFT code's and VASP's mean charges of an element differed by 0.01 e in the median, and by about 0.3 e at most, in perchlorates, where our DFT code's match a calculation with all the electrons."}, "notes": ["Sites are numbered by element in the order of the structure's list, and are given only where an element's atoms differ by 0.05 e or more.", "A Bader charge is not an oxidation state: in a salt it's usually smaller, and in an alloy it also counts how the atoms share the space.", "Our own script averages the atoms' charges, and gives any maximum of the density on a bond between two like atoms of a non-metal or metalloid to those atoms.", "Electrons between the atoms, as in an electride, count as an atom's unless the density has a maximum there."], "caution": "The crystal's structure or ground state is in some doubt; see the notes after the results.", "structure": {"cell": {"a": 4.713, "b": 5.463, "c": 11.468}, "sites": [["Ba", "1a", 0, 0, 0], ["Ba", "1b", 0, 0.5, 0.4882], ["Ba", "1c", 0.5, 0, 0.6989], ["Ba", "1d", 0.5, 0.5, 0.1984], ["Zn", "1a", 0, 0, 0.3055], ["Al", "1b", 0, 0.5, 0.7982], ["Al", "1c", 0.5, 0, 0.3842], ["Al", "1d", 0.5, 0.5, 0.8956]], "relaxed_in": "r²SCAN", "starting_structure": "a calculated one from the Alexandria database"}, "values": {"mean_charges_e": {"Ba": 1.03, "Zn": -1.49, "Al": -0.88}, "charges_of_unlike_sites_e": {"Ba1": 1.05, "Ba2": 1.05, "Ba3": 1.06, "Ba4": 0.98, "Al1": -1.05, "Al2": -0.53, "Al3": -1.07}, "mean_basin_volumes_Å3": {"Ba": 35.3, "Zn": 38.5, "Al": 38.6}}, "ground_state": {"method": "r²SCAN", "program": "our DFT code", "energy_above_hull_meV_per_atom": 53, "magnetic_order": "ferromagnetic"}, "notes_on_the_results": {"notes": ["The remaining notes are on the crystal's structure and ground state.", "DFT often gives a metal weak moments that the real one lacks, so this one's may not be real."]}, "run_times": {"this_property": ["Our DFT code, r²SCAN single point with Bader charges (8 atoms, 336 k-points, spin-polarised): 35 s on 16 vCPUs (AMD EPYC)."]}}